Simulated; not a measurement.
{"formula": "Y3GaOS", "space_group": "P2_1/m", "property": "relaxed structure and formation energy", "method": {"name": "r²SCAN", "program": "dft", "known_error": "On compounds other than oxides and halides in our tests, it missed measured formation enthalpies by 0.06 eV per atom and volumes by 1.6% on average. Its competing phases and elements may have used any of our builds. Put on one zero, their energies agreed within 0.13 meV per atom in nine of ten, but about one magnetic run in fifty ended in another state."}, "notes": ["A learned potential took the relaxation's first steps, and DFT finished it. No distortion of lower symmetry was looked for, except any that an order of spins or orbitals brings, so the crystal may be unstable against one.", "The hull is built from a list of measured and predicted phases of these elements, in the same method. Most of those were relaxed by a learned potential and then loosely by DFT, which in a few left the potential's cell as it was.", "In our tests the cohesive energies of 22 transition metals missed by 0.4 eV per atom on average, and a compound carries its elements' errors in proportion.", "The states at the Fermi level are averaged over about 0.1 eV.", "A label such as Y1 counts that element's sites, in the structure's order.", "Our list of phases has no other structure of this formula, so none was compared."], "structure": {"cell": {"a": 8.464, "b": 3.845, "c": 8.648, "beta": 102.25}, "sites": [["Y", "2e", 0.084, 0.25, 0.327], ["Y", "2e", 0.3295, 0.25, 0.9903], ["Y", "2e", 0.6074, 0.25, 0.3575], ["Ga", "2e", 0.6727, 0.25, 0.7144], ["O", "2e", 0.5948, 0.25, 0.097], ["S", "2e", 0.1501, 0.25, 0.6589]], "relaxed_in": "r²SCAN", "before_relaxation": {"source": "a calculated one from the Alexandria database", "space_group": "P2_1/m", "cell": {"a": 8.463, "b": 3.872, "c": 8.679, "beta": 102.08}, "sites": [["Y", "2e", 0.0834, 0.25, 0.3293], ["Y", "2e", 0.3282, 0.25, 0.9902], ["Y", "2e", 0.6094, 0.25, 0.3592], ["Ga", "2e", 0.6734, 0.25, 0.7149], ["O", "2e", 0.5953, 0.25, 0.0972], ["S", "2e", 0.1501, 0.25, 0.6596]]}}, "values": {"formation_energy_eV_per_atom": -2.033, "energy_above_hull_meV_per_atom": 88, "cohesive_energy_eV_per_atom": 5.53, "band_gap_eV": 0.0, "states_at_fermi_level_per_eV_per_atom": 0.32, "unenhanced_sommerfeld_coefficient_mJ_per_K2_per_mol_of_atoms": 0.75, "density_g_per_cm3": 4.64, "volume_Å3_per_atom": 22.92, "magnetic_order": "none", "dimensions_of_bonding": 3, "is_polar": false, "nearest_neighbours_Å": {"Y–O": 2.21, "Y–S": 2.78, "Y–Ga": 2.89}, "neighbours": {"Y1": "3 S (2 at 2.78 and 1 at 2.81 Å) and 2 Ga at 2.89 Å [YS₃, with angles of 87°]", "Y2": "3 O (2 at 2.21 and 1 at 2.24 Å), 1 S at 2.95 Å, 2 Ga at 3.20 Å and 3 Y (2 at 3.44 and 1 at 3.53 Å)", "Y3": "1 O at 2.23 Å, 2 S at 2.84 Å, 3 Ga (2 at 3.01 and 1 at 3.02 Å) and 1 Y at 3.53 Å", "Ga": "7 Y at 2.89 to 3.20 Å", "O": "4 Y (2 at 2.21, 1 at 2.23 and 1 at 2.24 Å)", "S": "6 Y at 2.78 to 2.95 Å [SY₆ octahedron, angles 80 to 101°]"}, "shortest_distances_of_other_pairs_Å": {"Ga–Ga": 3.85}, "lowest_mixture_of_other_formulas": [{"formula": "Y2O2S", "space_group": "P-3m1", "share_of_atoms": 0.417, "formation_energy_eV_per_atom": -3.516, "structure_is_from": "the Materials Project"}, {"formula": "Y3Ga2", "space_group": "I4/mcm", "share_of_atoms": 0.347, "formation_energy_eV_per_atom": -0.653, "structure_is_from": "the Materials Project"}, {"formula": "Y4GaS3", "space_group": "I4/mmm", "share_of_atoms": 0.222, "formation_energy_eV_per_atom": -1.93, "structure_is_from": "Alexandria"}, {"formula": "Y", "share_of_atoms": 0.014}], "energy_above_that_mixture_meV_per_atom": 88}, "notes_on_the_results": {"notes": ["Through its 3 S, Y1 shares edges with 3 Y, and corners with 9 Y (Y–S–Y 86 to 179°). Through its 3 O and 1 S, Y2 shares edges with 4 Y, and corners with 6 Y (Y–O/S–Y 101 to 161°). Through its 1 O and 2 S, Y3 shares edges with 3 Y, and corners with 7 Y (Y–O/S–Y 85 to 179°). That count leaves out Ga.", "The formation energy is relative to hcp Y (ferromagnetic in r²SCAN, unlike the real metal; the moments lower that metal by about 40 meV per Y atom), α-Ga, O₂ molecules and orthorhombic S₈.", "No lower state came from starting with parallel spins."]}, "run_times": {"relaxation_and_ground_state": ["The learned potential PET-MAD, first guess at the structure, which DFT may not use (12 atoms): 15 s on 4 vCPUs (AMD EPYC).", "r²SCAN single point, 2 runs (12 atoms): 14 s (120 k-points, light settings) and 19 s (36 k-points, spin-polarised) on 4 vCPUs (AMD EPYC).", "r²SCAN single point, 3 runs (12 atoms): from 7 s (336 k-points) to 11 s (120 k-points, spin-polarised, light settings) on 16 vCPUs (AMD EPYC), summing to 28 s.", "r²SCAN relaxation (12 atoms, 150 k-points, 6 steps): 17 s on 16 vCPUs (AMD EPYC).", "r²SCAN single point with band energies (12 atoms, 150 k-points, bands at 253 k-points): 14 s on 16 vCPUs (AMD EPYC).", "Together these used 19 vCPU-minutes."]}}